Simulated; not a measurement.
{"formula": "Zr6Pb2O", "space_group": "P4/mnc", "property": "surface energy and work function", "of": {"face": "(1 0 0)", "termination": "Zr, with half a plane of Zr at 0.38 Å and Zr2Pb2O at 1.69 Å beneath it as cut"}, "method": {"name": "r²SCAN on a slab", "program": "dft", "known_error": "In our r²SCAN tests, work functions were 0.2 eV too low on average and up to 0.7 (37 faces of 16 crystals), and five elements' mean surface energies within 21% of measurement; compounds' are untested."}, "notes": ["The surface stress is rough: in our test on one face of a metal, it went from 0.8 to 1.9 N/m with the mesh and the thickness.", "The cut isn't flat, but goes round some atoms.", "The cut breaks 20.0 Zr–Pb (3.08 to 3.45 Å), 20.0 Zr–Zr (3.18 to 3.31 Å) and 6.7 Zr–O (2.25 Å) bonds per nm², for the two new faces together.", "The slab is bare and stoichiometric. A learned potential (PET-OMat) chose its cut and starting positions, from which r²SCAN relaxed it. A reconstruction may have been missed, and no other thickness was tried.", "The values leave out spin–orbit coupling."], "values": {"surface_energy_J_per_m2": 1.41, "work_function_eV": 3.35, "tensile_surface_stress_averaged_over_directions_N_per_m": 1.4, "outer_atoms_move_out_from_slab_middle_A": {"Zr": -0.26}}, "structure": {"cell": {"a": 6.163, "c": 9.726}, "sites": [["Zr", "4e", 0, 0, 0.2497], ["Zr", "8h", 0.2261, 0.2869, 0], ["Pb", "4d", 0, 0.5, 0.25], ["O", "2a", 0, 0, 0]], "relaxed_in": "r²SCAN", "starting_structure": "a calculated one from the Alexandria database", "slab": {"atoms": 36, "thickness_A": 12.3, "surface_cell": {"a": 6.16, "b": 9.73, "gamma": 90.0}}}, "ground_state": {"method": "r²SCAN", "program": "dft", "energy_above_hull_meV_per_atom": 124, "magnetic_order": "none"}, "run_times": {"this_property": ["The learned potential PET-OMat, first guess at the structure, which DFT may not use (18 atoms): 12 s on 4 vCPUs (Intel Xeon).", "The learned potential PET-OMat, screening and relaxations of candidate slabs, 3 runs (at most 112 atoms): from 36 s (1 face) to 5.3 min (12 faces) on 16 vCPUs (AMD EPYC), summing to 7.1 min.", "r²SCAN relaxation in a fixed cell, 3 runs (36 atoms, 24 k-points, cell with vacuum): from 65 s (6 steps) to 5.5 min (16 steps) on 16 vCPUs, summing to 8.3 min.", "r²SCAN relaxation in a fixed cell (36 atoms, 36 k-points, cell with vacuum, 5 steps): 3.4 min on 4 vCPUs (Intel Xeon Platinum 8259CL).", "r²SCAN single point (36 atoms, 45 k-points, cell with vacuum): 75 s on 16 vCPUs (AMD EPYC).", "r²SCAN single point, 4 runs: from 37 s (18 atoms, 567 k-points) to 8.0 min (18 atoms, 585 k-points) on 4 vCPUs, summing to 16 min.", "r²SCAN single point, 2 runs (36 atoms, cell with vacuum): 4 s (45 k-points) and 5 s (54 k-points) on one H100 GPU.", "Together these used 5.8 vCPU-hours and 9 s of an H100.", "These runs were for 4 cuts of its faces together."]}}